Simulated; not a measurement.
{"formula": "YZrS", "space_group": "P4/nmm", "property": "band gap", "method": {"name": "HSE06, without phonons or spin–orbit coupling", "program": "dft", "known_error": "In our tests HSE06 left no gap in two magnets that are measured to have one of about 1 eV or more."}, "notes": ["The calculation keeps the crystal's symmetry, so it could miss a gap that needs orbitals or charges to order, or atoms to pair."], "caution": "The crystal's structure or ground state is in some doubt; see the notes after the results.", "values": {"band_gap_eV": 0.0, "sizes_of_the_largest_moments_within_atomic_spheres_μB": {"Zr": 0.37}}, "structure": {"origin_choice": 2, "cell": {"a": 3.896, "c": 8.971}, "sites": [["Y", "2c", 0.25, 0.25, 0.1794], ["Zr", "2c", 0.25, 0.25, 0.566], ["S", "2c", 0.25, 0.25, 0.8644]], "relaxed_in": "r²SCAN", "starting_structure": "a calculated one from the Alexandria database"}, "ground_state": {"method": "r²SCAN", "program": "dft", "energy_above_hull_meV_per_atom": 48, "band_gap_eV": 0.0, "magnetic_order": "antiferromagnetic"}, "notes_on_the_results": {"notes": ["The remaining notes are on the crystal's structure and ground state.", "DFT often gives a metal weak moments that the real one lacks, so this one's may not be real.", "In its magnetic order, a distortion strains the crystal by up to 0.3%, which is averaged out in the structure that is given."]}, "run_times": {"this_property": ["HSE06 single point with band energies (12 atoms, 75 k-points, bands at 11 k-points, spin-polarised): 56 s on 16 vCPUs (AMD EPYC)."]}}